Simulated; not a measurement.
{"formula": "BaPtGa3", "space_group": "I4mm", "property": "surface energy and work function", "of": {"face": "(1 0 1)", "terminations": ["Ba, with Ga at 1.05 Å and Pt at 1.52 Å beneath it as cut", "Ga, with Ga at 0.60 Å and Pt at 1.61 Å beneath it as cut"]}, "method": {"name": "r²SCAN on a slab", "program": "dft", "known_error": "In our r²SCAN tests, work functions were 0.2 eV too low on average and up to 0.7 (37 faces of 16 crystals), and five elements' mean surface energies within 21% of measurement; compounds' are untested."}, "notes": ["The surface stress is rough: in our test on one face of a metal, it went from 0.8 to 1.9 N/m with the mesh and the thickness.", "The cut breaks 22.9 Ba–Ga (3.39 to 3.51 Å), 11.4 Ga–Ga (2.74 to 3.20 Å), 7.6 Ba–Pt (3.51 Å) and 3.8 Pt–Ga (2.57 Å) bonds per nm², for the two new faces together.", "The slab's two sides differ, so its energy and stress are their means, and any pair of numbers is in the order of the terminations.", "The slab is bare and stoichiometric. A learned potential (PET-OMat) chose its cut and starting positions, from which r²SCAN relaxed it, with its middle held. A reconstruction may have been missed, and no other thickness was tried.", "The values leave out spin–orbit coupling."], "structure": {"cell": {"a": 4.522, "c": 10.679}, "sites": [["Ba", "2a", 0, 0, 0], ["Pt", "2a", 0, 0, 0.365], ["Ga", "2a", 0, 0, 0.606], ["Ga", "4b", 0, 0.5, 0.2512]], "relaxed_in": "r²SCAN", "starting_structure": "a calculated one from the Alexandria database", "slab": {"atoms": 20, "thickness_A": 16.7, "surface_cell": {"a": 4.52, "b": 6.22, "gamma": 111.3}}}, "values": {"mean_surface_energy_J_per_m2": 0.94, "work_function_eV": [1.87, 4.35], "mean_tensile_surface_stress_averaged_over_directions_N_per_m": 1.4, "outer_atoms_move_out_from_slab_middle_A": [{"Ba": -0.07}, {"Ga": -0.17}]}, "ground_state": {"method": "r²SCAN", "program": "dft", "energy_above_hull_meV_per_atom": 8, "magnetic_order": "none"}, "notes_on_the_results": {"notes": ["Another cut of this face gives 0.89 J/m², as the mean of its two sides."]}, "run_times": {"this_property": ["The learned potential PET-OMat, first guess at the structure, which DFT may not use (5 atoms): 9 s on 4 vCPUs (AMD EPYC).", "The learned potential PET-OMat, screening and relaxations of candidate slabs, 3 runs (at most 112 atoms): from 26 s (1 face) to 2.6 min (12 faces) on 16 vCPUs, summing to 3.8 min.", "r²SCAN relaxation in a fixed cell, 4 runs (cell with vacuum, 5 steps): from 38 s (30 atoms, 36 k-points) to 4.2 min (40 atoms, 30 k-points) on 16 vCPUs, summing to 6.5 min.", "r²SCAN single point, 6 runs: from 22 s (10 atoms, 1,053 k-points) to 5.5 min (40 atoms, 63 k-points, cell with vacuum) on 16 vCPUs, summing to 11 min.", "r²SCAN single point, 2 runs (5 atoms): 36 s (2,304 k-points) and 3.0 min (1,944 k-points) on 4 vCPUs.", "Together these used 5.8 vCPU-hours.", "These runs were for 4 cuts of its faces together."]}}